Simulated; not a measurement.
{"formula": "CoMn2S4", "space_group": "Fd-3m", "property": "plasma frequency and Fermi velocity", "method": {"name": "r²SCAN", "program": "The DFT code and BoltzTraP2 26.3.1", "known_error": "In our tests on 28 metals, its plasma frequencies missed the measured ones by 13% in the median and were mostly too high, most of all in the magnets Fe and FeSn, at 1.7 and 2.6 times the measured."}, "notes": ["BoltzTraP2 interpolated the bands from 220 irreducible k-points. The sums over the Fermi surface are at 300 K, without spin–orbit coupling. The plasma frequency is Drude's, unscreened. All electrons are taken to have one mean free path λ, which isn't calculated. Correlations that make electrons heavier are left out.", "These are the figures of the magnetic order that is given, and can change much with that order.", "The remaining notes are on the crystal's structure and ground state.", "Without a U, r²SCAN can turn an insulating sulfide or selenide with moments into a metal, as r²SCAN did GaV₄S₈ in our tests, though most such metals had no gap in HSE06 either.", "r²SCAN can give a metal moments that are too large, or that the real one lacks, and can choose the wrong order."], "caution": "The crystal's structure or ground state is in some doubt; see the notes after the results.", "values": {"plasma_frequency_eV": 2.14, "rms_fermi_velocity_1e5_m_per_s": 3.12, "resistivity_times_mean_free_path_1e-16_ohm_m2": 35.9, "spin_polarisation_of_current_percent": 100}, "structure": {"origin_choice": 2, "cell": {"a": 9.902}, "sites": [["Co", "8a", 0.125, 0.125, 0.125], ["Mn", "16d", 0.5, 0.5, 0.5], ["S", "32e", 0.2545, 0.2545, 0.2545]], "relaxed_in": "r²SCAN", "starting_structure": "a calculated one, made by putting other elements into a structure from the Materials Project or the Crystallography Open Database and relaxing it with the learned potential PET-OMat"}, "ground_state": {"method": "r²SCAN", "program": "dft", "energy_above_hull_meV_per_atom": 4, "magnetic_order": "ferrimagnetic"}, "notes_on_the_results": {"notes": ["The mean plasma frequency is 2.14 eV for the majority spin and 0.01 eV for the minority spin, which add in squares. In these sums the two spins have 0.31 and 0.00 states per eV and atom. With one relaxation time, the current's spin polarisation is 100%, in favour of the majority spin.", "The remaining notes are on the crystal's structure and ground state.", "Learned potentials relaxed some other structures of this formula and put them higher, and DFT didn't calculate them, so one may still be lower."]}, "run_times": {"this_property": ["r²SCAN single point with band energies, 7 runs (14 atoms, 7×7×7 k-mesh, spin-polarised): from 6 s (bands at 20 k-points) to 53 s (bands at 320 k-points) on 16 vCPUs (AMD EPYC), summing to 3.5 min.", "BoltzTraP2, band interpolation and Boltzmann transport, 4 runs (14 atoms, 12 bands): from 3 s (20 irreducible k-points) to 6 s (220 irreducible k-points) on 4 vCPUs (AMD EPYC), summing to 17 s.", "Together these used 56 vCPU-minutes."]}}